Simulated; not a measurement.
{"formula": "RbVBr3", "space_group": "P6_3cm", "property": "magnetic ordering temperature, exchange couplings and magnons", "method": {"name": "r²SCAN+U+rVV10 (U = 1 eV on V) fit to collinear orders' energies, with a classical Monte Carlo", "program": "The DFT code and UppASD 6.0.2", "known_error": "On oxides and fluorides with a U it was mostly too low, and came within a quarter of the measured ordering temperature for 7 of 9 in our first test but only 1 of 11 in a second, where it gave 0.1 to 2 times the measured one, and it was far too high for a ferromagnetic iodide."}, "notes": ["These values belong to the calculated collinear order, which may well not be the real one, and another order would have others.", "The couplings are from the energies of collinear orders, with the relaxed crystal held. 11 runs were made, in cells of up to 60 atoms. The k-meshes have 8 to 16 points.", "The Curie–Weiss temperature is much rougher than an ordering temperature, and can have the wrong sign where couplings compete.", "A coupling's neighbours are the number of such pairs that an atom of its first site has, on average.", "With the same couplings, quantum spins S would have mean-field and Curie–Weiss temperatures (S + 1)/S times as large as these classical ones.", "With a U the couplings and magnons may still be too strong. Classical spins order too low, which can hide that in the temperature.", "An element's sites are numbered as they come in the structure.", "The remaining notes are on the crystal's structure and ground state.", "In our tests on five chlorides and bromides, the gap in r²SCAN with a U was up to 1.5 eV too narrow.", "r²SCAN+U+rVV10 can choose the wrong magnetic order, or give one to a crystal that really has none."], "caution": "Some of these results are doubtful; see the notes after them.", "structure": {"cell": {"a": 12.774, "c": 6.287}, "sites": [["Rb", "6c", 0.3342, 0, 0], ["V", "2a", 0, 0, 0.2056], ["V", "4b", "1/3", "2/3", 0.2742], ["Br", "6c", 0.1656, 0, 0.455], ["Br", "12d", 0.1679, 0.5008, 0.5245]], "relaxed_in": "r²SCAN+U+rVV10 (U = 1 eV on V)", "starting_structure": "a measured one from the Crystallography Open Database"}, "values": {"neel_temperature_K": null, "mean_field_temperature_K": 383, "curie_weiss_temperature_K": -402, "model_keeps_the_order": null, "magnon_bandwidth_meV": null, "mean_spins_with_what_they_induce_μB": {"V1": 3.0, "V2": 3.0}, "chief_couplings": [{"pair": "V1–V1", "distance_Å": 3.14, "neighbours": 2, "spins": "opposed", "J_meV": -50.3}, {"pair": "V1–V1", "distance_Å": 6.29, "neighbours": 2, "spins": "parallel", "J_meV": -1.0}, {"pair": "V2–V2", "distance_Å": 3.14, "neighbours": 2, "spins": "opposed", "J_meV": -50.3}, {"pair": "V2–V2", "distance_Å": 6.29, "neighbours": 2, "spins": "parallel", "J_meV": -1.1}, {"pair": "V2–V2", "distance_Å": 7.38, "neighbours": 3, "spins": "opposed", "J_meV": -0.22}, {"pair": "V1–V2", "distance_Å": 7.39, "neighbours": 6, "spins": "half opposed", "J_meV": -0.17}]}, "measured": ["The measured magnetic order is antiferromagnetic, in a triangular pattern, by susceptibility and torque measurements, at low temperature (Tanaka et al., Journal of the Physical Society of Japan, 1992).", "The measured Néel temperature is 28 K, by susceptibility and torque measurements (Tanaka et al., Journal of the Physical Society of Japan, 1992).", "A real order can be non-collinear, or repeat over a longer distance than any of the few arrangements that are calculated."], "ground_state": {"method": "r²SCAN+U+rVV10", "program": "dft", "energy_above_hull_meV_per_atom": 0, "magnetic_order": "antiferromagnetic"}, "notes_on_the_results": {"notes": ["They are fitted to E = −Σ J e·e over pairs of unit vectors, so a positive J favours parallel spins. There are 6 couplings, out to 7.4 Å, which take in those of longer bonds. The fit misses the energies by 0.08 meV per spin, where those energies span 100 meV per spin.", "All of one atom's couplings add up to: V1 +98.5, V2 +99.1 meV. In such a sum each counts as positive where it favours this order. In the model, parallel spins lie 101 meV per spin above this order, with the structure held.", "Cooled in UppASD, the model ends in a spiral or canted state, 0.06 meV per spin below this order. That gain is 0.1% of the cooled state's energy. In that state the V1–V2 pairs at 7.39 Å that are parallel in this order have a mean cosine of −0.39, and the V1–V2 pairs at 7.39 Å that are opposed in this order have a mean cosine of −0.39. The gain is under twice what the fit misses its own energies by, so it doesn't show which state is really lower.", "In a classical Monte Carlo (UppASD) the cooled state orders at 34 K, against 383 K in mean field. Since that state isn't the collinear order that was calculated, only the mean-field figure, which is nearly the same for both, is given as a value. Its couplings of over a twentieth of the strongest join the spins only into chains. The Monte Carlo's figure then rests on what little holds the order together, and on the shape of the sample that was simulated, so it isn't given as a value. Whether and where the real crystal orders would also depend on quantum fluctuations and on the anisotropy, which is left out."]}, "run_times": {"this_property": ["r²SCAN+U+rVV10 single point, 11 runs (spin-polarised): from 11 s (30 atoms, 16 k-points) to 39 s (60 atoms, 2×2×2 k-mesh) on 16 vCPUs (AMD EPYC), summing to 4.2 min.", "UppASD, classical Heisenberg Monte Carlo temperature scan with the model's ground state (6 spins and 30 couplings per cell, supercells of some thousands of spins): 44 s on 16 vCPUs (AMD EPYC).", "Together these used 79 vCPU-minutes."]}}